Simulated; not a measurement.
{"formula": "Li2AuGe", "space_group": "F-43m", "property": "Mössbauer parameters", "of": {"nucleus": "197Au"}, "method": {"name": "r²SCAN", "program": "dft", "known_error": "In our tests on ten salts, and no alloy, its splittings missed the measured ones by 0.4 mm/s on average, and by as much where they were small."}, "notes": ["The parameters are for atoms at rest. They are calculated with harder PAW data than usual. Velocities are for the γ ray of 77.3 keV.", "The line was fitted to shifts from −1.47 to +2.45 mm/s, so one outside that range may be further off.", "The values leave out spin–orbit coupling."], "structure": {"cell": {"a": 6.176}, "sites": [["Li", "4a", 0, 0, 0], ["Li", "4c", 0.25, 0.25, 0.25], ["Au", "4b", 0.5, 0.5, 0.5], ["Ge", "4d", 0.75, 0.75, 0.75]], "relaxed_in": "r²SCAN", "starting_structure": "a measured one from the Crystallography Open Database"}, "values": {"sites": {"Au": {"isomer_shift_mm_per_s": null, "quadrupole_splitting_mm_per_s": 0}}}, "ground_state": {"method": "r²SCAN", "program": "dft", "energy_above_hull_meV_per_atom": 0, "magnetic_order": "none"}, "notes_on_the_results": {"notes": ["At Au the isomer shift comes out as +3.34 mm/s.", "By Löwdin's projections, Au's d orbitals hold 9.67 electrons. These counts move charge from anions to cations, so they compare only between sites with like neighbours, and to about 0.03 electron.", "The isomer shift is against a source in Pt, from the density at the nucleus by a straight line that is fitted to the measured shifts of 12 sites. It misses those by nearly a fifth of their range, so the shift isn't given as a value."]}, "run_times": {"this_property": ["r²SCAN single point with electric field gradients, 2 runs (4 atoms, 800 eV cutoff): 22 s (19×19×19 k-mesh) and 40 s (26×26×26 k-mesh) on 4 vCPUs (AMD EPYC).", "r²SCAN single point (4 atoms, 15×15×15 k-mesh): 8 s on 4 vCPUs (AMD EPYC).", "Together these used 4.7 vCPU-minutes."]}}